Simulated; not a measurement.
{"formula": "UNi5Si3", "space_group": "Pnma", "property": "magnetic ground state among collinear orders", "method": {"name": "r²SCAN", "program": "dft", "known_error": "On compounds of Ce, Yb and the actinides in our tests, it told rightly whether a magnet has a net moment or is an antiferromagnet in 29 of 41, and gave moments to 30 of 43 that have no magnetic order. Its competing phases and elements may have used any of our builds. Put on one zero, their energies agreed within 0.13 meV per atom in nine of ten, but about one magnetic run in fifty ended in another state."}, "notes": ["The moments are spins alone, and a site's is that within a sphere whose radius is about 0.4 of its atom's shortest bond.", "A label such as Ni3 counts that element's sites, in the structure's order.", "The values with spin–orbit coupling rest on a further run, with no atom moved and the spins started along c. All the others leave it out. A small change in an actinide's spin doesn't show that the coupling matters little.", "A partly filled 5f shell has several states in r²SCAN, and a calculation can end in one that is up to 0.1 eV per atom above the lowest, with another gap and another ranking of the magnetic orders. In our tests, r²SCAN's volumes for metals with moments on uranium ran from 4% too small to 7% too large.", "The moments on uranium are the spins alone, without the orbital moment, which opposes the spin and is usually as large or larger. The real moments on uranium, and their order, may be quite different, and in many such metals they vanish.", "The fillings of the 5f orbitals in these states weren't compared, so some of the difference between them may not be a coupling of the spins.", "DFT can miss strong correlation in the 5f bands of uranium, so the real states at the Fermi level may be quite different.", "r²SCAN can give a metal moments that are too large, or that the real one lacks, and can choose the wrong order."], "caution": "Some of these results are doubtful; see the notes after them.", "structure": {"cell": {"a": 18.738, "b": 3.807, "c": 6.521}, "sites": [["U", "4c", 0.1443, 0.25, 0.1232], ["Ni", "4c", 0.0167, 0.25, 0.3884], ["Ni", "4c", 0.1144, 0.25, 0.6489], ["Ni", "4c", 0.2922, 0.25, 0.9395], ["Ni", "4c", 0.3024, 0.25, 0.3285], ["Ni", "4c", 0.4943, 0.25, 0.6372], ["Si", "4c", 0.2347, 0.25, 0.6319], ["Si", "4c", 0.4133, 0.25, 0.9231], ["Si", "4c", 0.4285, 0.25, 0.344]], "relaxed_in": "r²SCAN", "starting_structure": "a calculated one from the Open Quantum Materials Database"}, "values": {"magnetic_order": "antiferromagnetic", "kind_of_order_is_decided_in_this_method": true, "net_moment_μB_per_formula_unit": 0.0, "site_moments_μB": {"U": [1.98, -1.98], "Ni3": [0.03, -0.03]}, "with_spin_orbit": {"sizes_of_spin_moments_μB": {"U": 1.76}}, "without_it_on_the_same_k_points": {"sizes_of_spin_moments_μB": {"U": 1.99}}, "list_of_orders": [{"order": "spins opposed in all of the U–U pairs at 3.78 Å, half at 5.50 Å, half at 5.92 Å and all at 6.59 Å", "energy_meV_per_magnetic_atom": -48}, {"order": "the ground state's order (spins opposed in all of the U–U pairs at 3.78 Å, half at 5.50 Å, half at 5.92 Å and none at 6.59 Å)", "energy_meV_per_magnetic_atom": -46}, {"order": "spins opposed in none of the U–U pairs at 3.78 Å, all at 5.50 Å, all at 5.92 Å and none at 6.59 Å", "energy_meV_per_magnetic_atom": -19.0}, {"order": "spins opposed in none of the U–U pairs at 3.78 Å, all at 5.50 Å, none at 5.92 Å and none at 6.59 Å", "energy_meV_per_magnetic_atom": -12.2}, {"order": "parallel spins", "energy_meV_per_magnetic_atom": 0}]}, "ground_state": {"method": "r²SCAN", "program": "dft", "energy_above_hull_meV_per_atom": 0}, "notes_on_the_results": {"notes": ["By their coarse meshes of k-points, the list's energies can be several meV off.", "Spins are opposed in all of the U–U pairs at 3.81 Å and in half at 5.47 Å. The spins form (010) layers 1.9 Å apart, two up and two down.", "This is the lowest state found from ten collinear starts. The list's distances and energies, per U, are from rougher runs with fewer k-points, on the structure relaxed from parallel spins. With the two compared states relaxed and with the full k-points, this state lies 56 meV per U below parallel spins. The order that is lowest in the list ends 0.8 meV per U above this one. The list leaves out further states, from −10.0 up."]}}